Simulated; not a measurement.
{"formula": "RbCr5Te8", "space_group": "C2/m", "property": "Bader charges", "method": {"name": "r²SCAN+rVV10, with Bader's analysis of the density", "program": "our DFT code", "known_error": "In our tests on over 100 crystals, our DFT code's and VASP's mean charges of an element differed by 0.01 e in the median, and by about 0.3 e at most, in perchlorates, where our DFT code's match a calculation with all the electrons."}, "notes": ["Sites are numbered by element in the order of the structure's list, and are given only where an element's atoms differ by 0.05 e or more.", "A Bader charge is not an oxidation state: in a salt it's usually smaller, and in an alloy it also counts how the atoms share the space.", "Our own script averages the atoms' charges, and gives any maximum of the density on a bond between two like atoms of a non-metal or metalloid to those atoms.", "Electrons between the atoms, as in an electride, count as an atom's unless the density has a maximum there.", "The values leave out spin–orbit coupling.", "The remaining notes are on the crystal's structure and ground state.", "r²SCAN+rVV10 can give a metal moments that are too large, or that the real one lacks, and can choose the wrong order.", "r²SCAN's large moments on Cr made several metals' volumes over 5% too large in our tests."], "structure": {"cell": {"a": 20.415, "b": 3.988, "c": 9.645, "beta": 104.51}, "sites": [["Rb", "2a", 0, 0, 0], ["Cr", "2d", 0, 0.5, 0.5], ["Cr", "4i", 0.1588, 0, 0.4822], ["Cr", "4i", 0.2042, 0, 0.8319], ["Te", "4i", 0.0735, 0, 0.6587], ["Te", "4i", 0.2612, 0, 0.3427], ["Te", "4i", 0.3302, 0, 0.0077], ["Te", "4i", 0.413, 0, 0.6745]], "relaxed_in": "r²SCAN+rVV10", "starting_structure": "a calculated one from the Materials Project"}, "values": {"mean_charges_e": {"Rb": 0.81, "Cr": 1.0, "Te": -0.73}, "charges_of_unlike_sites_e": {"Te1": -0.73, "Te2": -0.77, "Te3": -0.67, "Te4": -0.74}, "mean_basin_volumes_Å3": {"Rb": 29.8, "Cr": 12.3, "Te": 36.1}}, "ground_state": {"method": "r²SCAN+rVV10", "program": "our DFT code", "energy_above_hull_meV_per_atom": 0, "magnetic_order": "ferromagnetic"}, "run_times": {"this_property": ["Our DFT code, r²SCAN+rVV10 single point with Bader charges (14 atoms, 320 k-points, spin-polarised): 2.1 min on 16 vCPUs (AMD EPYC)."]}}